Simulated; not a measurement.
{"formula": "NiRu3P4", "space_group": "Pm", "property": "optical response and colour of a metal", "method": {"name": "r²SCAN", "program": "dft", "known_error": "In our tests on 21 metals, its reflectance near 633 nm missed the measured one by 4 percentage points in the median, but by 19 to 28 in copper, TiN and AuAl₂, and in an earlier test by 38 in VN."}, "notes": ["The spectrum is that of independent particles, without local fields or spin–orbit coupling. The free electrons' damping isn't calculated, but taken as 0.1 eV. The transitions between bands are smeared by 0.1 eV, and their lifetimes, which would smooth peaks and dips, are left out.", "A reflectance is a flat surface's at normal incidence, and the colour is that of its mirror reflection in daylight. They and ε are means over polarisations. The film is free-standing and has that mean ε, and the sunlight is AM1.5G. The sphere is far smaller than the wavelength, and a value for a range is a mean over photon energy.", "The lowest plasmon is taken as the first energy at which ε₁ rises through zero with an ε₂ under 2, or under 5 if that zero is sharp. The strongest peak of energy loss can lie far higher. Over 8 eV ε₁ often grazes zero, so the plasmon can be many eV wide, and another zero could have counted. Its energy hasn't been tested against measurement."], "structure": {"cell": {"a": 5.313, "b": 3.404, "c": 5.878, "beta": 90.47}, "sites": [["Ni", "1a", 0, 0, 0], ["Ru", "1a", 0.4992, 0, 0.9211], ["Ru", "1b", 0.4846, 0.5, 0.5158], ["Ru", "1b", 0.9851, 0.5, 0.4068], ["P", "1a", 0.2985, 0, 0.2887], ["P", "1a", 0.7941, 0, 0.627], ["P", "1b", 0.1796, 0.5, 0.7933], ["P", "1b", 0.673, 0.5, 0.1354]], "relaxed_in": "r²SCAN", "starting_structure": "a guess, made by putting other elements into another crystal's structure, and relaxing or resizing it with learned potentials"}, "values": {"unscreened_plasma_energy_of_free_electrons_eV": 2.95, "least_unscreened_plasma_energy_over_polarisations_eV": 2.37, "polarisation_of_plasmon_and_onset": "in the direction in which the crystal conducts best", "lowest_plasmon_eV": 22.36, "interband_onset_eV": null, "reflectance_percent": {"450 nm": 45, "550 nm": 46, "633 nm": 48, "650 nm": 48}, "permittivity_at_633_nm": {"ε1": 10, "ε2": 19}, "interband_ε2": {"0.5 eV": 24, "0.75 eV": 20, "1 eV": 20, "1.25 eV": 24, "1.5 eV": 21, "2 eV": 18, "3 eV": 15, "5 eV": 15}, "colour_CIELAB": {"L*": 74, "a*": 1, "b*": 1, "C*": 2}, "sunlight_absorbed_by_an_opaque_piece_percent": 51, "daylight_through_a_10_nm_film_percent": 25, "width_of_hyperbolic_range_eV": 0.0, "absorption_of_a_small_sphere_in_water_um2_per_um3": {"400 to 700 nm": 10, "700 to 1350 nm": 4.2}, "mean_interband_ε2_from_800_to_2500_nm": 21}, "ground_state": {"method": "r²SCAN", "program": "dft", "energy_above_hull_meV_per_atom": 50, "magnetic_order": "none"}, "notes_on_the_results": {"notes": ["The free electrons' plasma energy is 2.95 eV (3.6 along b, 2.7 nearly perpendicular to the ab plane and 2.4 at 9° from a). The plasmon is given for light polarised in the direction in which the crystal conducts best. That polarisation's ε₁ first rises through zero at 0.62 eV, but with an ε₂ of 23 that is too damped to count as a plasmon. The lowest zero that is sharp, or has little loss, is the plasmon at 22.36 eV.", "Up to 8 eV, the mean ε₂ of the transitions between bands has a local peak of 24 at 1.3 eV. For light polarised in the direction in which the crystal conducts best, the ε₂ of the transitions between bands is already over 1 at 0.3 eV, the lowest energy that is looked at, so no onset is given. A clear window, in which it stays under 1 just above the plasmon, is looked for only where the plasmon lies under 5 eV.", "The absorption of a small sphere of it in water has no strong, clear peak between 0.5 and 5 eV, but rises to 30 μm² per μm³ by 5 eV. The sphere's plasmon needs ε₁ near −3.5 and a small ε₂.", "From 5.71 eV to 6.38 eV, ε₁ is negative for one polarisation and positive for another, and that is the widest of several such stretches. But to count as hyperbolic it has to be larger in size than ε₂ in both, and no such range is 0.05 eV wide. Within that stretch it comes nearest at 6.04 eV, where ε is −1.7 + 12i at 6° from a and 1.9 + 13i nearly perpendicular to the ab plane."]}, "run_times": {"this_property": ["r²SCAN single point with independent-particle optics (8 atoms, 540 k-points, 270-point k-mesh for the optics, 98 bands, k·p interpolation between the k-points): 86 s on 4 vCPUs (Intel Xeon)."]}}